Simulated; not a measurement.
{"formula": "Ca4P6O19", "space_group": "P-1", "property": "relaxed structure and formation energy", "method": {"name": "r²SCAN", "program": "dft", "known_error": "On oxides and halides in our tests, it missed measured formation enthalpies by 0.07 eV per atom and volumes by 1% on average. Its competing phases and elements may have used any of our builds. Put on one zero, their energies agreed within 0.13 meV per atom in nine of ten, but about one magnetic run in fifty ended in another state."}, "notes": ["A learned potential took the relaxation's first steps, and DFT finished it. No distortion of lower symmetry was looked for, except any that an order of spins or orbitals brings, so the crystal may be unstable against one.", "The hull is built from a list of measured and predicted phases of these elements, in the same method. Most of those were relaxed by a learned potential and then loosely by DFT, which in a few left the potential's cell as it was.", "A label such as Ca1 counts that element's sites, in the structure's order.", "The formation energy is relative to fcc Ca, black P (measured enthalpies usually start from red P or else from white P, which lies higher) and O₂ molecules.", "Our list of phases has no other structure of this formula, so none was compared.", "The gap in r²SCAN is typically 20 to 30% too narrow, by our tests."], "values": {"formation_energy_eV_per_atom": -2.828, "energy_above_hull_meV_per_atom": 1, "cohesive_energy_eV_per_atom": 5.68, "band_gap_eV": 6.28, "gap_is_direct": false, "least_direct_gap_eV": 6.31, "density_g_per_cm3": 2.89, "volume_Å3_per_atom": 12.88, "magnetic_order": "none", "dimensions_of_bonding": 3, "is_polar": false, "nearest_neighbours_Å": {"P–O": 1.47, "Ca–O": 2.21}, "neighbours": {"Ca1 and Ca2": "7 O at 2.24 to 2.78 Å", "Ca3": "8 O at 2.37 to 2.82 Å [1 more O at 3.38 Å]", "Ca4": "6 O at 2.21 to 2.47 Å [CaO₆ octahedron, uneven bonds, angles 74 to 111°; 1 more O at 3.06 Å]", "P1, P2, P3, P4, P5 and P6": "4 O at 1.47 to 1.62 Å", "O1 and O7": "1 P at 1.53 Å and 3 Ca at 2.37 to 2.78 Å", "O2 and O4": "1 P at 1.50 to 1.52 Å and 2 Ca (1 at 2.26 to 2.31 and 1 at 2.64 to 2.82 Å)", "O3, O5, O6, O8, O10, O12, O14 and O18": "1 P at 1.49 to 1.53 Å and 2 Ca at 2.30 to 2.60 Å", "O9, O11, O15, O16 and O19": "2 P at 1.57 to 1.62 Å (130 to 144° apart)", "O13 and O17": "1 P at 1.47 to 1.48 Å and 1 Ca at 2.21 to 2.24 Å"}, "shortest_distances_of_other_pairs_Å": {"Ca–P": 3.13, "Ca–Ca": 3.65}, "lowest_mixture_of_other_formulas": [{"formula": "CaP2O6", "space_group": "Cc", "share_of_atoms": 0.621, "formation_energy_eV_per_atom": -2.721}, {"formula": "Ca2P2O7", "space_group": "P4_1", "share_of_atoms": 0.379, "formation_energy_eV_per_atom": -3.003}], "energy_above_that_mixture_meV_per_atom": 1}, "structure": {"cell": {"a": 6.872, "b": 9.173, "c": 12.82, "alpha": 109.59, "beta": 99.91, "gamma": 91.63}, "sites": [["Ca", "2i", 0.0264, 0.1837, 0.1478], ["Ca", "2i", 0.0986, 0.6484, 0.3338], ["Ca", "2i", 0.1878, 0.0094, 0.6348], ["Ca", "2i", 0.3537, 0.8716, 0.1223], ["P", "2i", 0.125, 0.1875, 0.88], ["P", "2i", 0.2049, 0.6307, 0.6212], ["P", "2i", 0.2728, 0.0526, 0.3754], ["P", "2i", 0.2857, 0.4621, 0.0923], ["P", "2i", 0.3733, 0.3314, 0.5833], ["P", "2i", 0.465, 0.759, 0.8496], ["O", "2i", 0.0023, 0.1172, 0.9436], ["O", "2i", 0.0061, 0.7753, 0.2126], ["O", "2i", 0.0496, 0.5941, 0.6795], ["O", "2i", 0.1113, 0.0958, 0.2973], ["O", "2i", 0.1286, 0.4324, 0.1523], ["O", "2i", 0.1601, 0.7245, 0.5462], ["O", "2i", 0.1792, 0.9681, 0.4417], ["O", "2i", 0.2197, 0.2677, 0.6307], ["O", "2i", 0.2404, 0.35, 0.9652], ["O", "2i", 0.2891, 0.0892, 0.8369], ["O", "2i", 0.2887, 0.477, 0.5504], ["O", "2i", 0.3066, 0.8138, 0.9163], ["O", "2i", 0.3355, 0.6204, 0.0943], ["O", "2i", 0.3502, 0.1336, 0.1202], ["O", "2i", 0.3892, 0.2156, 0.4635], ["O", "2i", 0.3902, 0.7255, 0.7181], ["O", "2i", 0.4241, 0.6185, 0.3492], ["O", "2i", 0.4378, 0.9725, 0.3201], ["O", "2i", 0.4901, 0.4047, 0.1422]], "relaxed_in": "r²SCAN", "before_relaxation": {"source": "a calculated one from the Materials Project", "space_group": "P-1", "cell": {"a": 6.865, "b": 9.167, "c": 12.822, "alpha": 109.69, "beta": 99.91, "gamma": 91.7}, "sites": [["Ca", "2i", 0.0261, 0.1835, 0.1482], ["Ca", "2i", 0.0982, 0.6494, 0.3334], ["Ca", "2i", 0.189, 0.0081, 0.6346], ["Ca", "2i", 0.3528, 0.871, 0.1219], ["P", "2i", 0.126, 0.1871, 0.881], ["P", "2i", 0.2037, 0.6304, 0.6206], ["P", "2i", 0.2728, 0.0523, 0.3754], ["P", "2i", 0.2878, 0.4617, 0.0932], ["P", "2i", 0.373, 0.3312, 0.5835], ["P", "2i", 0.4644, 0.7593, 0.8487], ["O", "2i", 0.0033, 0.1167, 0.9443], ["O", "2i", 0.0057, 0.7737, 0.21], ["O", "2i", 0.0477, 0.5941, 0.6783], ["O", "2i", 0.111, 0.095, 0.2976], ["O", "2i", 0.129, 0.4332, 0.1524], ["O", "2i", 0.1597, 0.7228, 0.545], ["O", "2i", 0.1798, 0.9667, 0.441], ["O", "2i", 0.2198, 0.2675, 0.631], ["O", "2i", 0.2442, 0.3476, 0.9671], ["O", "2i", 0.2883, 0.088, 0.8367], ["O", "2i", 0.2891, 0.477, 0.5516], ["O", "2i", 0.3076, 0.8137, 0.9164], ["O", "2i", 0.3387, 0.619, 0.0944], ["O", "2i", 0.3509, 0.1336, 0.1215], ["O", "2i", 0.3872, 0.2154, 0.4638], ["O", "2i", 0.3871, 0.7268, 0.7179], ["O", "2i", 0.4244, 0.6193, 0.3495], ["O", "2i", 0.4381, 0.9733, 0.3203], ["O", "2i", 0.4904, 0.4047, 0.1446]]}}, "notes_on_the_results": {"notes": ["Through its 6 to 8 O, each Ca shares a face with 0 to 1 Ca, edges with 2 to 4 Ca and 0 to 2 P, and corners with 0 to 1 Ca and 4 to 7 P. Through their 4 O, P1 and P3 each share an edge with 1 Ca, and corners with 5 Ca and 1 P (P–O–P 137 to 144°). Through their 4 O, P2 and P6 each share corners with 4 Ca and 2 P (P–O–P 130 to 137°). Through their 4 O, P4 and P5 each share corners with 3 Ca and 2 P (P–O–P 130 to 144°).", "The relaxed crystal is itself among the listed phases, one from the Materials Project, and the Materials Project or the COD lists a sample in its space group.", "No moments survive from a start with parallel spins.", "The band gap is indirect, from the zone-boundary point k = (0, 0, 0.5) to Γ. At their nearest, the two edges' k-points lie 0.27 Å⁻¹ apart. The least direct gap lies at Γ. Here k is in the reciprocal axes of the conventional cell."]}, "run_times": {"relaxation_and_ground_state": ["The learned potential PET-MAD, first guess at the structure, which DFT may not use (58 atoms): 31 s on 4 vCPUs (AMD EPYC).", "r²SCAN single point, 2 runs (58 atoms): 21 s (18 k-points, spin-polarised) and 26 s (60 k-points) on 16 vCPUs (AMD EPYC).", "r²SCAN relaxation (58 atoms, 18 k-points, 6 steps): 28 s on 16 vCPUs (AMD EPYC).", "r²SCAN single point with band energies, 2 runs (58 atoms, 18 k-points): 33 s (bands at 29 k-points) and 63 s (bands at 83 k-points) on 16 vCPUs (AMD EPYC).", "Together these used 48 vCPU-minutes."]}}